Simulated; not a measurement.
{"formula": "Na3BaSr2Sb2As", "space_group": "Amm2", "property": "electric field gradients and quadrupole couplings", "method": {"name": "r²SCAN+rVV10", "program": "dft", "known_error": "In our tests on 74 crystals, 83 quadrupole couplings of various elements lay typically 10% from the measured ones, and within 25% four times in five, though small ones can be far off."}, "notes": ["The gradients are for atoms at rest. Vzz is the tensor's principal value of largest size. A coupling is the size of eQVzz/h, for the isotope's tabulated quadrupole moment Q (Stone, IAEA, INDC(NDS)-0833, 2021). A site's number counts its element's sites in the structure's order.", "Spin–orbit coupling is left out, which can move the gradients at and beside Sb. In our tests it moved some heavy elements' by next to nothing, and Bi's in Bi₂Se₃ by over half.", "The remaining notes are on the crystal's structure and ground state.", "The gap in r²SCAN+rVV10 is typically 20 to 30% too narrow, by our tests."], "caution": "Some of these results are doubtful; see the notes after them.", "structure": {"cell": {"a": 4.828, "b": 14.314, "c": 8.109}, "sites": [["Na", "2a", 0, 0, 0], ["Na", "4d", 0, 0.1173, 0.3503], ["Ba", "2b", 0.5, 0, 0.6416], ["Sr", "4e", 0.5, 0.2006, 0.0358], ["Sb", "4d", 0, 0.1715, 0.7377], ["As", "2b", 0.5, 0, 0.2261]], "relaxed_in": "r²SCAN+rVV10", "starting_structure": "a calculated one from the Open Quantum Materials Database"}, "values": {"sites": {"Na1": {"Vzz_1e21_V_per_m2": 0.35, "asymmetry": 0.04, "isotope": "23Na", "quadrupole_coupling_size_MHz": 0.884, "highest_NQR_line_MHz": 0.442}, "Na2": {"Vzz_1e21_V_per_m2": -0.5, "asymmetry": 0.54, "isotope": "23Na", "quadrupole_coupling_size_MHz": 1.25, "highest_NQR_line_MHz": 0.653}, "Ba": {"Vzz_1e21_V_per_m2": 8.57, "asymmetry": 0.21, "isotope": "137Ba", "quadrupole_coupling_size_MHz": 48.9, "highest_NQR_line_MHz": 24.6}, "Sr": {"Vzz_1e21_V_per_m2": 3.96, "asymmetry": 0.11, "isotope": "87Sr", "quadrupole_coupling_size_MHz": 29.2, "highest_NQR_line_MHz": 4.86}, "Sb": {"Vzz_1e21_V_per_m2": -3.33, "asymmetry": 0.93, "isotope": "121Sb", "quadrupole_coupling_size_MHz": 43.7, "highest_NQR_line_MHz": 11.7}, "As": {"Vzz_1e21_V_per_m2": 0.61, "asymmetry": 0.9, "Vzz_axis": "along b", "isotope": "75As", "quadrupole_coupling_size_MHz": 4.58, "highest_NQR_line_MHz": 2.58}}}, "ground_state": {"method": "r²SCAN+rVV10", "program": "dft", "energy_above_hull_meV_per_atom": 16, "magnetic_order": "none"}, "notes_on_the_results": {"notes": ["By Löwdin's projections, As's p orbital along the axis of Vzz holds 1.46 electrons, and the two across it 1.48 each on average. These counts move charge from anions to cations, so they compare only between sites with like neighbours, and to about 0.03 electron. In our tests an imbalance of under 0.2 electron followed the gradient poorly.", "Where the asymmetry is near 1, Vzz's sign and axis say little."]}, "run_times": {"this_property": ["r²SCAN+rVV10 single point with electric field gradients (9 atoms, 144 k-points): 36 s on 4 vCPUs (Intel Xeon).", "r²SCAN+rVV10 single point (9 atoms, 144 k-points): 44 s on 4 vCPUs (Intel Xeon).", "Together these used 5.3 vCPU-minutes."]}}